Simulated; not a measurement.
{"formula": "C14H11NO", "space_group": "P2_1", "property": "spin–orbit splittings at the band edges", "method": {"name": "r²SCAN with spin–orbit coupling", "program": "dft", "known_error": "In our tests on 11 semiconductors with no atom heavier than tellurium, r²SCAN's split-off energies were typically 5% under the measured ones (in Carrier and Wei, arXiv:cond-mat/0403409), while its gaps are usually too narrow, and its spin splittings have had only one test against measurement (Sakano et al., arXiv:1205.3005)."}, "notes": ["The bands, and so the gap, were made self-consistent with spin–orbit coupling, with no atom moved.", "Coordinates of k are in the reciprocal axes of the conventional cell.", "The remaining notes are on the crystal's structure and ground state.", "In a crystal of molecules, the gap in r²SCAN+rVV10 was typically 35 to 45% narrower than by G₀W₀ in our tests."], "structure": {"cell": {"a": 5.377, "b": 8.282, "c": 11.838, "beta": 91.01}, "sites": [["C", "2a", 0.0325, 0, 0.1655], ["C", "2a", 0.0196, 0.2108, 0.8488], ["C", "2a", 0.0636, 0.5511, 0.1748], ["C", "2a", 0.0739, 0.4797, 0.4206], ["C", "2a", 0.0918, 0.459, 0.5367], ["C", "2a", 0.1177, 0.8455, 0.1872], ["C", "2a", 0.1961, 0.5218, 0.8918], ["C", "2a", 0.242, 0.4405, 0.2266], ["C", "2a", 0.2457, 0.2337, 0.9079], ["C", "2a", 0.2555, 0.4159, 0.3502], ["C", "2a", 0.2902, 0.3728, 0.584], ["C", "2a", 0.3327, 0.3868, 0.929], ["C", "2a", 0.453, 0.3288, 0.3982], ["C", "2a", 0.4698, 0.3068, 0.5145], ["H", "2a", 0.0491, 0.011, 0.4099], ["H", "2a", 0.0811, 0.0474, 0.6153], ["H", "2a", 0.139, 0.1043, 0.1933], ["H", "2a", 0.181, 0.7549, 0.8836], ["H", "2a", 0.2918, 0.8273, 0.233], ["H", "2a", 0.3031, 0.3566, 0.6749], ["H", "2a", 0.3525, 0.1304, 0.937], ["H", "2a", 0.4056, 0.4047, 0.1798], ["H", "2a", 0.3764, 0.738, 0.4498], ["H", "2a", 0.4051, 0.7787, 0.6558], ["H", "2a", 0.5084, 0.4048, 0.9733], ["O", "2a", 0.293, 0.667, 0.9131], ["N", "2a", 0.0075, 0.906, 0.8345]], "relaxed_in": "r²SCAN+rVV10", "starting_structure": "a measured one from the Crystallography Open Database"}, "values": {"r²SCAN_gap_without_the_coupling_eV": 2.9, "r²SCAN_gap_with_the_coupling_eV": 2.9, "valence_top_at": "zone-boundary point k = (0.5, 0, −0.5)", "conduction_bottom_at": "Γ", "valence_spin_splitting_meV": 0, "valence_spin_splitting_coefficient_α_eV_Å": "under 0.05", "conduction_spin_splitting_meV": 0, "conduction_spin_splitting_coefficient_α_eV_Å": "under 0.05"}, "ground_state": {"method": "r²SCAN+rVV10", "program": "dft", "energy_above_hull_meV_per_atom": 241, "magnetic_order": "none"}, "notes_on_the_results": {"notes": ["Without the coupling, neither edge is a threefold level that lies clear of the other bands, so no split-off energy is given.", "Spins at the valence edge: the band's two branches lie within 1 meV of each other. Near the zone-boundary point k = (0.5, 0, −0.5) they have no splitting that is linear in k, or one with a coefficient under 0.05 eV Å.", "Spins at the conduction edge: the band's two branches lie within 1 meV of each other. Near Γ they have no splitting that is linear in k, or one with a coefficient under 0.05 eV Å."]}, "run_times": {"this_property": ["r²SCAN single point, 2 runs (54 atoms): 8 s (24 k-points) and 16 s (72 k-points) on 16 vCPUs (AMD EPYC).", "r²SCAN single point with band energies, 2 runs (54 atoms, 24 k-points): 12 s (bands at 27 k-points) and 36 s (bands at 54 k-points) on 16 vCPUs.", "r²SCAN+SOC single point with band energies (54 atoms, 24 k-points, with a search for the band edges over many further k-points): 85 s on 16 vCPUs (AMD EPYC).", "Together these used 42 vCPU-minutes."]}}